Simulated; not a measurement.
{"formula": "MgZrZn", "space_group": "I4mm", "property": "magnetic ground state among collinear orders", "method": {"name": "r²SCAN", "program": "dft", "known_error": "On metals with no moment on V to Ni or in an f shell in our tests, it told rightly whether a magnet has a net moment or is an antiferromagnet in 4 of 7, gave moments to 7 of 18 that have no magnetic order, and made weak magnets' moments several times too large. Its competing phases and elements may have used any of our builds. Put on one zero, their energies agreed within 0.13 meV per atom in nine of ten, but about one magnetic run in fifty ended in another state."}, "notes": ["The moments are spins alone, and a site's is that within a sphere whose radius is about 0.4 of its atom's shortest bond."], "caution": "Some of these results are doubtful; see the notes after them.", "values": {"magnetic_order": "ferromagnetic", "kind_of_order_is_decided_in_this_method": false, "net_moment_μB_per_formula_unit": 0.49, "magnetisation_T": 0.099, "site_moments_μB": {"Zr": 0.29}, "spin_polarisation_at_fermi_level_percent": -30, "list_of_orders": [{"order": "parallel spins", "energy_meV_per_magnetic_atom": 0}, {"order": "spins opposed in all of the Zr–Zr pairs at 6.40 Å", "energy_meV_per_magnetic_atom": 1.3}, {"order": "no moments", "energy_meV_per_magnetic_atom": 7.6}]}, "structure": {"cell": {"a": 3.107, "c": 12.033}, "sites": [["Mg", "2a", 0, 0, 0], ["Zr", "2a", 0, 0, 0.3025], ["Zn", "2a", 0, 0, 0.6488]], "relaxed_in": "r²SCAN", "starting_structure": "a calculated one from the Alexandria database"}, "ground_state": {"method": "r²SCAN", "program": "dft", "energy_above_hull_meV_per_atom": 66}, "notes_on_the_results": {"notes": ["By their coarse meshes of k-points, the list's energies can be several meV off.", "The polarisation is averaged over about 0.1 eV, and is negative since it favours the minority spin.", "The magnetic order is undecided, since the lowest states are too close to rank with confidence. One of them has opposed spins and no net moment, and the values are for another. DFT often gives a metal weak moments that the real one lacks, so this one's may not be real.", "This is the lowest state found from five collinear starts. The list's distances and energies, per Zr, are from rougher runs with fewer k-points, on the structure relaxed from parallel spins. With the full k-points, and relaxed only where that promised a gain, the best other state lies 1.0 meV per Zr higher."]}}